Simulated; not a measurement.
{"formula": "W2Ru5SiB2", "space_group": "P4/mbm", "property": "orbital make-up of the electronic states", "method": {"name": "r²SCAN, with Löwdin's projections of the states", "program": "our DFT code", "known_error": "In our tests on 61 crystals, our DFT code and VASP agreed within 0.05 eV on a centre and 1 point on a share nine times in ten, but another choice of orbitals often changes a share by 10 to 60% of itself, and typically moves a centre by 0.1 eV, or by 0.3 for an early metal's d and 0.7 for a metal's p."}, "notes": ["Our DFT code projects the states on free atoms' orbitals, made orthogonal by Löwdin's method, and our own script averages over energy, so counts and shares are approximate.", "A shell's centre is the mean energy of the middle 80% of its filled states, over all its element's atoms, and its marks are the means around their 10% and 90% points. Its count includes its share of the bonds, so a formally empty shell has one too.", "Energies are from the Fermi level, and states are counted down to −12 eV, or −17 for W 5d, Si 3p and B 2p. A shell may have gaps between its marks, so its centre is a mean and needn't be a level. Weight in a distant band can pull a mark far out, and the centre too.", "Densities of states are of both spins, and are converged to about 5%, except beside narrow peaks and in dips. Those at the Fermi level are averaged over about 0.1 eV, so beside a steep edge they take in its tail.", "The rest of the states lies in shells that aren't named, such as most elements' outer s, or in no orbital, as between the atoms. Most metals' empty p shells aren't projected on, so their neighbours' counts and shares take in part of that weight.", "These states are calculated without spin–orbit coupling, which would split W 5d."], "values": {"filled_shells": {"W 5d": {"electrons_per_atom": 4.7, "centre_eV": -3.4, "lower_mark_eV": -6.3, "upper_mark_eV": -0.9}, "Ru 4d": {"electrons_per_atom": 7.3, "centre_eV": -3.7, "lower_mark_eV": -6.9, "upper_mark_eV": -1.3}, "Si 3p": {"electrons_per_atom": 2.6, "centre_eV": -5.09, "lower_mark_eV": -8.0, "upper_mark_eV": -2.3}, "B 2p": {"electrons_per_atom": 2.4, "centre_eV": -5.24, "lower_mark_eV": -7.4, "upper_mark_eV": -2.3}}, "states_at_the_fermi_level_per_eV_per_atom": 0.37, "mean_states_per_eV_per_atom_in_ranges_from_the_fermi_level": {"−1.5 to 0 eV": 0.44, "−0.3 to 0 eV": 0.3, "0 to 0.3 eV": 0.43, "0 to 1.5 eV": 0.67}, "shares_at_the_fermi_level_percent": {"W 5d": 48, "Ru 4d": 43, "B 2p": 2, "Si 3p": 1, "the rest": 5}, "states_at_the_fermi_level_per_eV_per_atom_of_its_element": {"W 5d": 0.89, "Ru 4d": 0.32, "Si 3p": 0.027, "B 2p": 0.045}}, "structure": {"cell": {"a": 9.207, "c": 2.861}, "sites": [["W", "4g", 0.1789, 0.6789, 0], ["Ru", "2c", 0, 0.5, 0.5], ["Ru", "8j", 0.0637, 0.2099, 0.5], ["Si", "2a", 0, 0, 0], ["B", "4g", 0.374, 0.874, 0]], "relaxed_in": "r²SCAN", "starting_structure": "a calculated one from the Alexandria database"}, "ground_state": {"method": "r²SCAN", "program": "our DFT code", "energy_above_hull_meV_per_atom": 0, "magnetic_order": "none"}, "notes_on_the_results": {"notes": ["Within 1.5 eV of the Fermi level the density of states, per eV and atom and averaged over about 0.1 eV, is highest (1.20) at +1.05 eV. Within 1.5 eV of the Fermi level it is lowest (0.23) at −0.40 eV."]}, "run_times": {"this_property": ["Our DFT code, r²SCAN single point with density of states (20 atoms, 192 k-points, 1,127-point k-mesh for the density of states): 44 s on 16 vCPUs (AMD EPYC)."]}}